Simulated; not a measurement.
{"formula": "Rb12PuO7", "space_group": "R-3", "property": "relaxed structure and formation energy", "method": {"name": "r²SCAN+rVV10", "program": "dft", "known_error": "On compounds of Pa to Cm in our tests, with or without rVV10, it missed over 50 measured formation enthalpies by 0.07 to 0.08 eV per atom and 147 volumes by 2.2% on average."}, "notes": ["The values with spin–orbit coupling rest on a further run, with no atom moved and the spins started along c. All the others leave it out. With Pa to Cm we haven't tested the coupling's effect on the formation energy against measurement, and it can differ much between functionals and between programs.", "The hull is built from a list of measured and predicted phases of these elements, in the same method. Most of those were relaxed by a learned potential and then loosely by DFT, which in a few left the potential's cell as it was.", "In our tests the cohesive energies of Th to Cm missed by up to 1 eV per atom.", "The density takes Pu's mass number as 244.", "A label such as Rb1 counts that element's sites, in the structure's order.", "The formation energy is relative to bcc Rb, distorted δ-Pu (not its usual form, antiferromagnetic in r²SCAN+rVV10, unlike the real metal) and O₂ molecules.", "Our list of phases has no other structure of this formula, so none was compared.", "A partly filled 5f shell has several states in r²SCAN, and a calculation can end in one that is up to 0.1 eV per atom above the lowest, with another gap and another ranking of the magnetic orders. In our tests, r²SCAN's volumes for metals with moments on plutonium ran from 6% too small to 10% too large.", "The moments on plutonium are the spins alone, without the orbital moment, which opposes the spin and is usually as large or larger. The real moments on plutonium, and their order, may be quite different, and in many such metals they vanish.", "Plutonium has no stable isotope, so this crystal is radioactive.", "Without a U, r²SCAN+rVV10 can turn an insulating oxide or halide with moments into a metal.", "r²SCAN+rVV10 can give a metal moments that are too large, or that the real one lacks, and can choose the wrong order."], "caution": "Some of these results are doubtful; see the notes after them.", "values": {"formation_energy_eV_per_atom": -1.424, "energy_above_hull_meV_per_atom": 23, "cohesive_energy_eV_per_atom": 3.11, "band_gap_eV": 0.0, "states_at_fermi_level_per_eV_per_atom": 0.1, "unenhanced_sommerfeld_coefficient_mJ_per_K2_per_mol_of_atoms": 0.23, "density_g_per_cm3": 2.91, "volume_Å3_per_atom": 39.45, "magnetic_order": "ferromagnetic", "kind_of_order_is_decided_in_this_method": false, "net_moment_μB_per_formula_unit": 0.99, "formation_energy_with_spin_orbit_eV_per_atom": -1.451, "band_gap_with_spin_orbit_eV": 0.0, "states_at_fermi_level_with_spin_orbit_per_eV_per_atom": 0.1, "dimensions_of_bonding": 1, "is_polar": false, "nearest_neighbours_Å": {"Pu–O": 2.09, "Rb–O": 2.7}, "neighbours": {"Rb1": "3 O (1 at 2.70 and 2 at 2.80 Å) [RbO₃, with angles of 64, 98 and 99°]", "Rb2": "2 O at 2.71 Å (66° apart)", "Pu": "6 O at 2.09 Å [PuO₆ octahedron]", "O1": "6 Rb at 2.70 Å", "O2": "1 Pu at 2.09 Å and 4 Rb (2 at 2.71 and 2 at 2.80 Å)"}, "shortest_distances_of_other_pairs_Å": {"Rb–Rb": 3.56, "Rb–Pu": 3.76}, "lowest_mixture_of_other_formulas": [{"formula": "Rb6PuO6", "space_group": "R-3", "share_of_atoms": 0.65, "formation_energy_eV_per_atom": -1.962, "structure_is_by_analogy": true}, {"formula": "Rb9O2", "space_group": "P2_1/m", "share_of_atoms": 0.275, "formation_energy_eV_per_atom": -0.624, "structure_is_from": "the Materials Project"}, {"formula": "Rb", "share_of_atoms": 0.075}], "energy_above_that_mixture_meV_per_atom": 23}, "structure": {"cell": {"a": 16.551, "c": 9.977}, "sites": [["Rb", "18f", 0.0414, 0.1397, 0.3242], ["Rb", "18f", 0.0683, 0.8148, 0.0096], ["Pu", "3a", 0, 0, 0], ["O", "3b", 0, 0, 0.5], ["O", "18f", 0.0348, 0.1165, 0.8809]], "relaxed_in": "r²SCAN+rVV10", "before_relaxation": {"source": "a guess, made by putting other elements into another crystal's structure, and relaxing or resizing it with learned potentials", "space_group": "R-3", "cell": {"a": 16.58, "c": 10.178}, "sites": [["Rb", "18f", 0.0402, 0.1381, 0.3208], ["Rb", "18f", 0.0642, 0.8122, 0.0036], ["Pu", "3a", 0, 0, 0], ["O", "3b", 0, 0, 0.5], ["O", "18f", 0.0346, 0.1176, 0.8816]]}}, "notes_on_the_results": {"notes": ["DFT reaches this structure both by itself and after a learned potential has taken the relaxation's first steps. No distortion of lower symmetry was looked for, except any that an order of spins or orbitals brings, so the crystal may be unstable against one.", "The states at the Fermi level are averaged over about 0.1 eV. Its bands overlap so little that this average may be what gives it most of them, so they and the Sommerfeld coefficient are only rough.", "The strongest bonds, judged by their lengths, form chains, and the shortest contact between those is Rb–Rb at 4.62 Å.", "The relaxed crystal is itself among the listed phases, one built by analogy with a form of Rb₁₂PaO₇.", "The magnetic order is undecided, since the states that were compared may fill their orbitals differently.", "In its magnetic order, a distortion strains the crystal by up to 0.8% and shifts atoms by up to 0.05 Å, which is averaged out in the structure that is given. Before that averaging, half of Pu has 6 O (2 at 2.05 and 4 at 2.10 Å) and half has 6 O (4 at 2.09 and 2 at 2.10 Å).", "It has no gap, as the valence and conduction bands overlap, by at least 0.10 eV. DFT can miss strong correlation in the 5f bands of plutonium, so the real states at the Fermi level may be quite different.", "With spin–orbit coupling it has no gap, as the valence and conduction bands, of both spins together, overlap by at least 0.09 eV. Without it there is none, as they overlap by at least 0.10 eV. The two overlaps come from different k-points, so a change in them needn't all be the coupling's.", "Spin–orbit coupling takes its largest spin moment from 2.12 to 0.09 μB."]}, "run_times": {"relaxation_and_ground_state": ["The learned potential PET-OMat, first guess at the structure, which DFT may not use (20 atoms): 11 s on 4 vCPUs (Intel Xeon).", "r²SCAN+rVV10 single point, 11 runs: from 32 s (20 atoms, 4×4×4 k-mesh, light settings) to 11 min (40 atoms, 32 k-points, spin-polarised, light settings) on 16 vCPUs, summing to 42 min.", "r²SCAN+rVV10 single point, 4 runs (40 atoms, 32 k-points, spin-polarised, light settings): 8.6 to 29 min each on 32 vCPUs, summing to 77 min.", "r²SCAN+rVV10 relaxation, 7 runs (spin-polarised): from 3.4 min (20 atoms, 3×3×3 k-mesh, 4 steps) to 91 min (40 atoms, 32 k-points, 13 steps) on 16 vCPUs (Intel Xeon), summing to 3.6 h.", "r²SCAN+rVV10 single point with band energies, 2 runs (40 atoms, 75 k-points, spin-polarised): 33 min (bands at 22 k-points) and 44 min (bands at 107 k-points) on 16 vCPUs (Intel Xeon).", "r²SCAN+rVV10 single point with density of states (40 atoms, 12 k-points, 96-point k-mesh for the density of states, spin-polarised): 19 min on 16 vCPUs (Intel Xeon).", "r²SCAN+rVV10+SOC single point with density of states, with its SCF unconverged (40 atoms, 12 k-points, 96-point k-mesh for the density of states): 38 min on 16 vCPUs (AMD EPYC).", "r²SCAN+rVV10+SOC single point with density of states, 2 runs (40 atoms, 12 k-points, 96-point k-mesh for the density of states): 60 min to 2.2 h each on 32 vCPUs (Intel Xeon).", "r²SCAN+rVV10+SOC single point with band energies, with its SCF unconverged (40 atoms, 12 k-points, bands at 16 k-points): 2.2 h on 16 vCPUs (Intel Xeon).", "r²SCAN+rVV10+SOC single point with band energies, 2 runs (40 atoms, 12 k-points, bands at 16 k-points): 41 to 90 min each on 32 vCPUs (Intel Xeon).", "Together these used 353 vCPU-hours."]}}